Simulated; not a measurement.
{"formula": "Ag3Bi3SnSe8", "space_group": "R-3m", "property": "electric field gradients and quadrupole couplings", "method": {"name": "r²SCAN+rVV10", "program": "dft", "known_error": "In our tests on 74 crystals, 83 quadrupole couplings of various elements lay typically 10% from the measured ones, and within 25% four times in five, though small ones can be far off."}, "notes": ["The gradients are for atoms at rest. Vzz is the tensor's principal value of largest size. A coupling is the size of eQVzz/h, for the isotope's tabulated quadrupole moment Q (Stone, IAEA, INDC(NDS)-0833, 2021, and for Bi arXiv:2503.19488). A site's number counts its element's sites in the structure's order. The gradients are calculated with harder PAW data than usual, which can change the gradients at elements other than Bi by about a tenth.", "Spin–orbit coupling is left out, which can move the gradients at and beside Bi and Sn. In our tests it moved some heavy elements' by next to nothing, and Bi's in Bi₂Se₃ by over half.", "The remaining notes are on the crystal's structure and ground state.", "r²SCAN+rVV10 puts Cu's and Ag's filled d levels too high, so such a compound's gap is typically 0.6 to 1.1 eV too narrow, and can close."], "caution": "Some of these results are doubtful; see the notes after them.", "values": {"sites": {"Ag": {"Vzz_1e21_V_per_m2": 0.55, "asymmetry": 0.74}, "Bi": {"Vzz_1e21_V_per_m2": 3.52, "asymmetry": 0.12, "Vzz_axis": "at 70° to its shortest bond (to Se)", "isotope": "209Bi", "quadrupole_coupling_size_MHz": 35.9, "highest_NQR_line_MHz": 5.97}, "Sn": {"Vzz_1e21_V_per_m2": -1.08, "asymmetry": 0.0}, "Se1": {"Vzz_1e21_V_per_m2": 1.46, "asymmetry": 0.0}, "Se2": {"Vzz_1e21_V_per_m2": 4.71, "asymmetry": 0.11}}}, "structure": {"cell": {"a": 8.208, "c": 19.684}, "sites": [["Ag", "9d", 0.5, 0, 0.5], ["Bi", "9e", 0.5, 0, 0], ["Sn", "3a", 0, 0, 0], ["Se", "6c", 0, 0, 0.2458], ["Se", "18h", 0.1549, 0.8451, 0.0832]], "relaxed_in": "r²SCAN+rVV10", "starting_structure": "a calculated one from the Alexandria database"}, "ground_state": {"method": "r²SCAN+rVV10", "program": "dft", "energy_above_hull_meV_per_atom": 5, "magnetic_order": "none"}, "notes_on_the_results": {"notes": ["Among the atoms of Bi, Vzz lies along 3 different directions.", "By Löwdin's projections, Bi's p orbital along the axis of Vzz holds 0.77 electrons, and the two across it 0.78 each on average. These counts move charge from anions to cations, so they compare only between sites with like neighbours, and to about 0.03 electron. In our tests an imbalance of under 0.2 electron followed the gradient poorly.", "At Ag, Sn, Se1 and Se2, a coarser mesh of k-points may change the gradient by up to a quarter, or by 0.04 × 10²¹ V/m² where it is small."]}, "run_times": {"this_property": ["r²SCAN+rVV10 single point with electric field gradients, 2 runs (15 atoms, 800 eV cutoff): 40 s (6×6×6 k-mesh) and 49 s (8×8×8 k-mesh) on 16 vCPUs (AMD EPYC).", "r²SCAN+rVV10 single point (15 atoms, 6×6×6 k-mesh): 22 s on 16 vCPUs (AMD EPYC).", "Together these used 30 vCPU-minutes."]}}